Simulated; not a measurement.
{"series": "Adatoms on one layer of pseudomorphic Nb on Mo(110)", "what_changes": "the adatom", "about": "These values are gathered from the members' own records, and the series may have further members that aren't given here. A pair of members is compared in the methods that have both. The methods disagree on it if two put it in opposite orders, each by more than any stated margin, and it's otherwise too close to tell if one is within that margin. Signs are counted likewise. A percentage is null where the mean size is within the margin. Agreement between methods doesn't show that they're right.", "quantities": [{"quantity": "barrier for hopping, in the easiest direction, in eV", "methods_and_checks": ["Plane-wave PAW in the DFT code. Sites and paths were searched on a learned potential that was corrected to each member's first method, and were converged in every semilocal one, while any hybrid's values are single points. A barrier for hopping is the highest saddle on the lowest route that was found from the adatom's lowest site to a copy of it, less that site's energy. On flat faces, mostly of metals, r²SCAN+rVV10's barriers have a median error of 26% against 87 measurements, which misses our mark of 20%. No strained, capped, alloyed or partly covered metal was among them."], "members": [{"member": "Co", "note": "Its own record lists a doubt.", "r²SCAN+rVV10": 0.323, "PBEsol": 0.534, "RPBE": 0.442}, {"member": "Cu", "r²SCAN+rVV10": 0.251, "PBEsol": 0.264, "RPBE": 0.217}, {"member": "Nb", "r²SCAN+rVV10": 0.257, "PBEsol": 0.243, "RPBE": 0.26}, {"member": "Mo", "r²SCAN+rVV10": 0.301, "PBEsol": 0.343, "RPBE": 0.319}, {"member": "Ru", "r²SCAN+rVV10": 0.582, "PBEsol": 0.603, "RPBE": 0.563}, {"member": "W", "r²SCAN+rVV10": 0.401, "PBEsol": 0.431, "RPBE": 0.411}], "agreement": {"margin": 0.02, "all methods": {"on_each_member's_sign": {"agree": 6, "disagree": 0}, "on_each_pair's_order": {"agree": 13, "disagree": 2}}, "PBEsol against r²SCAN+rVV10": {"on_each_member's_sign": {"agree": 6, "disagree": 0}, "on_each_pair's_order": {"agree": 13, "disagree": 1, "too_close_to_tell": 1}, "mean_difference": 0.0505, "mean_absolute_difference_as_percent_of_the_mean_size": 15.7, "mean_absolute_difference_in_changes_between_members_as_percent_of_their_mean_size": 57.9}, "RPBE against r²SCAN+rVV10": {"on_each_member's_sign": {"agree": 6, "disagree": 0}, "on_each_pair's_order": {"agree": 13, "disagree": 1, "too_close_to_tell": 1}, "mean_difference": 0.0162, "mean_absolute_difference_as_percent_of_the_mean_size": 9.6, "mean_absolute_difference_in_changes_between_members_as_percent_of_their_mean_size": 41.9}}}, {"quantity": "adsorption energy, in eV", "methods_and_checks": ["Plane-wave PAW in the DFT code. Sites and paths were searched on a learned potential that was corrected to each member's first method, and were converged in every semilocal one, while any hybrid's values are single points. An adsorption energy is from the clean slab and the free atom, and is negative where the atom binds. Against 26 measured adsorption energies of metal atoms, nearly all on metals, r²SCAN+rVV10's median error is 26% (0.53 eV; always guessing the measured median gives 15%), and it binds too strongly in 21. That misses our mark of 10%."], "members": [{"member": "Co", "note": "Its own record lists a doubt.", "r²SCAN+rVV10": -4.16, "PBEsol": -5.176, "RPBE": -3.957}, {"member": "Cu", "r²SCAN+rVV10": -3.812, "PBEsol": -3.781, "RPBE": -3.047}, {"member": "Nb", "r²SCAN+rVV10": -5.061, "PBEsol": -5.684, "RPBE": -4.733}, {"member": "Mo", "r²SCAN+rVV10": -3.869, "PBEsol": -4.931, "RPBE": -3.844}, {"member": "Ru", "r²SCAN+rVV10": -6.186, "PBEsol": -7.101, "RPBE": -5.783}, {"member": "W", "r²SCAN+rVV10": -5.397, "PBEsol": -6.237, "RPBE": -5.131}], "agreement": {"margin": 0.02, "all methods": {"on_each_member's_sign": {"agree": 6, "disagree": 0}, "on_each_pair's_order": {"agree": 15, "disagree": 0}}, "PBEsol against r²SCAN+rVV10": {"on_each_member's_sign": {"agree": 6, "disagree": 0}, "on_each_pair's_order": {"agree": 15, "disagree": 0}, "mean_difference": -0.738, "mean_absolute_difference_as_percent_of_the_mean_size": 15.8, "mean_absolute_difference_in_changes_between_members_as_percent_of_their_mean_size": 38.7}, "RPBE against r²SCAN+rVV10": {"on_each_member's_sign": {"agree": 6, "disagree": 0}, "on_each_pair's_order": {"agree": 15, "disagree": 0}, "mean_difference": 0.332, "mean_absolute_difference_as_percent_of_the_mean_size": 7.0, "mean_absolute_difference_in_changes_between_members_as_percent_of_their_mean_size": 25.1}}}]}